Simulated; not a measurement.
{"formula": "CrBr3", "space_group": "R-3", "property": "relaxed structure and ground state", "method": {"name": "LAK", "program": "VASP 6.6.1", "in_general": "The crystal is relaxed with density functional theory in VASP, a plane-wave PAW code, using LAK, a meta-GGA functional, with spin. DFT starts from a learned potential's guess (PET-MAD or PET-OMat) where that lies near the starting structure, and from the starting structure too where the guess goes far. A few collinear magnetic orders are tried wherever a moment survives, and the relaxation keeps the starting symmetry unless such an order lowers it. All this is at 0 K, for perfectly ordered crystals, without zero-point energy, spin–orbit coupling, a Hubbard U or long-range dispersion forces. VASP gives the energies, forces and stresses, and our own optimiser moves the atoms and the cell, with the stress corrected for the finite cutoff.", "caveats": ["It is sometimes given in P3, a subgroup of this structure's R-3."]}, "caution": "Some of these results are doubtful; see the notes after them.", "values": {"volume_Å3_per_atom": 28.05, "density_g_per_cm3": 4.32, "formation_energy_eV_per_atom": -1.094, "band_gap_eV": 2.25, "least_direct_gap_eV": 2.27, "magnetic_order": "ferromagnetic", "net_spin_moment_μB_per_formula_unit": 3.0, "largest_atomic_spin_moment_μB": 2.89}, "structure": {"cell": {"a": 6.452, "c": 18.669}, "sites": [["Cr", "6c", 0, 0, 0.1664], ["Br", "18f", -0.0213, 0.3129, 0.089]], "relaxed_in": "LAK", "starting_structure": "a measured one from the Crystallography Open Database", "before_relaxation": {"space_group": "R-3", "cell": {"a": 6.26, "c": 18.2}, "sites": [["Cr", "6c", 0, 0, 0.1667], ["Br", "18f", 0, 0.3333, 0.0887]]}}, "measured": ["Measured at an unlisted temperature: a = 6.260 Å and c = 18.200 Å (Kongelige Norske Videnskapers Selskab, Forhandlinger 5, 42, 1932; COD 1010151). Cells that old were often given in kX units, and so may be 0.2% too short. The relaxed volume is 9.0% larger. In the measured cell, the relaxed fractional coordinates put every atom within 0.14 Å of its measured place."], "notes_on_the_results": {"notes": ["Relaxed CrBr₃: space group R-3, 8 atoms in the primitive cell, 28.05 Å³ per atom, 4.32 g/cm³", "Neighbours: Cr has 6 Br at 2.54 Å [CrBr₆ octahedron, angles 86 to 93°]. Br has 2 Cr at 2.54 Å (94° apart). The shortest Cr–Cr distance is 3.73 Å.", "The strongest bonds, judged by their lengths, form layers, and the shortest contact between those is Br–Br at 3.93 Å.", "DFT ends in this structure both from the starting structure and from a learned potential's guess.", "Formation energy: −1.094 eV per atom, from antiferromagnetic bcc Cr (space group Im-3m) and solid Br₂ (space group Cmce).", "Magnetism: undecided, since the lowest states are too close to rank with confidence. One has opposed spins and no net moment, and the results here are for another, which is ferromagnetic, with a net moment of 3.00 μB per formula unit (μ₀M = 0.312 T). The moments within atomic spheres, whose radii are about 0.4 of each atom's shortest bond and so grow with it, are Cr 2.89, Br −0.04 μB.", "This is the lowest state found from ten collinear starts. On the structure relaxed from parallel spins, rougher runs with fewer k-points give the states these energies in meV per Cr, by the share of Cr–Cr pairs that are opposed: parallel, 0; none at 3.73 Å, all at 6.21 Å and all at 7.26 Å, +0.7; 1/3 at 3.73 Å, none at 6.21 Å and 1/3 at 7.26 Å, +3.6; 1/3 at 3.73 Å, all at 6.21 Å and 5/9 at 7.26 Å, +3.8; all at 3.73 Å, all at 6.21 Å and 1/3 at 7.26 Å, +12.0. With each relaxed and with the full k-points, the best other state lies 0.1 meV per Cr higher. The gap depends on the order: in LAK and on the same k-points, the other state, with opposed spins and no net moment, has a gap that is 0.14 eV wider. The list leaves out further states, from +5.8 up.", "Band gap (LAK): 2.25 eV, indirect, from a point near k = (0.39, 0.11, 0.79) to a point near k = (0.21, 0.34, 1.03). At their nearest, the two edges' k-points lie 0.25 Å⁻¹ apart. Both edges belong to the majority spin. The least direct gap within one spin is 2.27 eV, at a point near k = (0.31, 0.21, 0.96). Here k is in the reciprocal axes of the conventional cell."]}, "run_times": {"this_calculation": ["VASP, LAK single point, 10 runs (light settings): from 92 s (8 atoms, 25 k-points, spin-polarised) to 8.8 min (16 atoms, 16 k-points, spin-polarised) on 4 vCPUs (AMD EPYC), summing to 35 min.", "VASP, LAK single point, 3 runs (spin-polarised, light settings): from 2.6 min (16 atoms, 16 k-points) to 13 min (32 atoms, 8 k-points) on 16 vCPUs (AMD EPYC), summing to 19 min.", "The learned potential PET-OMat, finite-difference Hessian to precondition DFT's relaxation, 5 runs: from 9 s (16 atoms) to 11 s (8 atoms) on 4 vCPUs, summing to 50 s.", "VASP, LAK relaxation, 4 runs (spin-polarised): from 2.6 min (8 atoms, 25 k-points, 3 steps) to 12 min (16 atoms, 49 k-points, 3 steps) on 16 vCPUs, summing to 26 min.", "VASP, LAK relaxation (8 atoms, 16 k-points, spin-polarised, 5 steps): 8.1 min on 4 vCPUs (AMD EPYC).", "VASP, LAK single point with band energies, 2 runs (8 atoms, 98 k-points, spin-polarised): 8.4 min (bands at 63 k-points) and 14 min (bands at 190 k-points) on 16 vCPUs (AMD EPYC).", "Together these used 21 vCPU-hours."]}}